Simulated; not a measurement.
{"formula": "Na2S2O6·2H2O", "space_group": "Pnma", "property": "effective masses", "method": {"name": "r²SCAN without spin–orbit coupling or phonons, as the bare bands' conductivity masses, averaged over each edge's carriers at 300 K", "program": "The DFT code and BoltzTraP2 26.3.1", "known_error": "We have no test on bands as narrow as its holes', whose masses depend strongly on the functional, and whose real carriers often hop as small polarons, while in our tests the electrons' masses of 12 semiconductors were 8% off HSE06's."}, "notes": ["A carrier's mass is the harmonic mean over directions.", "The distance to the next band is the least at one k-point, among the states within 0.1 eV of the edge.", "A density-of-states mass gives the effective density of states at 300 K, and can lie under the conductivity mass where a band isn't parabolic.", "Coordinates of k are in the reciprocal axes of the conventional cell.", "The remaining notes are on the crystal's structure and ground state.", "The gap in r²SCAN is typically 20 to 30% too narrow, by our tests."], "caution": "The crystal's structure or ground state is in some doubt; see the notes after the results.", "values": {"electron_mass_mₑ": 1.9, "electron_masses_by_direction_mₑ": {"along b": 1.2, "along a": 1.9, "along c": 4.9}, "electron_density_of_states_mass_mₑ": 3.2, "effective_density_of_conduction_states_at_300_K_per_cm3": 1.4e+20, "conduction_bottom_at": "near k = (0.33, 0, 0)", "distance_to_the_next_conduction_band_eV": 0.0, "hole_mass_mₑ": 21, "hole_masses_by_direction_mₑ": {"along a": 19, "along b": 21, "along c": 23}, "hole_density_of_states_mass_mₑ": 17, "effective_density_of_valence_states_at_300_K_per_cm3": 1.8e+21, "valence_top_at": "Γ", "distance_to_the_next_valence_band_eV": 0.0}, "structure": {"cell": {"a": 6.433, "b": 10.688, "c": 10.516}, "sites": [["Na", "8d", 0.0664, 0.0608, 0.1528], ["H", "8d", 0.184, 0.5671, 0.3914], ["H", "8d", 0.2139, 0.1232, 0.7713], ["S", "4c", 0.2499, 0.25, 0.5437], ["S", "4c", 0.4935, 0.25, 0.0907], ["O", "4c", 0.0867, 0.25, 0.2825], ["O", "4c", 0.1421, 0.25, 0.6666], ["O", "8d", 0.1188, 0.635, 0.561], ["O", "8d", 0.1343, 0.6353, 0.0194], ["O", "8d", 0.2516, 0.0443, 0.8113]], "relaxed_in": "r²SCAN", "starting_structure": "a calculated one from the Materials Project"}, "ground_state": {"method": "r²SCAN", "program": "dft", "energy_above_hull_meV_per_atom": 29, "magnetic_order": "none"}, "notes_on_the_results": {"notes": ["The valence band comes within 0.02 eV of its top at a point near k = (0.33, 0, 0) too.", "The remaining notes are on the crystal's structure and ground state.", "Learned potentials relaxed some other structures of this formula and put them higher, and DFT didn't calculate them, so one may still be lower."]}, "run_times": {"this_property": ["r²SCAN single point with band energies, 7 runs (64 atoms, 16 k-points): from 11 s (bands at 1 k-point) to 2.6 min (bands at 320 k-points) on 16 vCPUs (AMD EPYC), summing to 8.1 min.", "BoltzTraP2, band interpolation and Boltzmann transport (64 atoms, 16 bands, 451 irreducible k-points): 7 s on 4 vCPUs (AMD EPYC).", "Together these used 2.2 vCPU-hours."]}}